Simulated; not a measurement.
{"material": "amorphous Mg₀.₉Ge₀.₁O₀.₆₇N₀.₂₉ on Si", "family": "amorphous insulators on silicon, germanium and other cubic channels", "design": {"channel": "Si", "host": "Mg", "guest": "Ge", "share": 0.1, "nitrogen": 0.3}, "what": "one periodic stack of amorphous Mg₀.₉Ge₀.₁O₀.₆₇N₀.₂₉ and Si(001), with two interfaces", "formula": "Mg69Ge8N26O62Si88", "method": "A stack is periodic, with two abrupt interfaces on Si(001), and has no native oxide, interlayer, hydrogen or fixed charge. The insulator has just enough extra anions to take the electrons of the faces' cut bonds. The insulator was melted and quenched between the faces by the learned potential PET-MAD, with every mass set to 25 u, under restraints that keep the channel whole, its back bonds free of anions, the anions apart and the film unpolarised. Then r²SCAN relaxed it for up to about eight steps at one k-point, with the channel's inner planes held, and lined up the two sides by the potentials at their atoms. The insulator's edges are medians over 6 cells of the glass alone, which PET-MAD quenched and r²SCAN relaxed. They are from PBE0 with 1/ε∞ of exact exchange, in one snapshot of PET-MAD's zero-point and 300 K vibrations. The channel's edges are HSE06's at r²SCAN's lattice, with the valence edge raised as spin–orbit coupling raises r²SCAN's. The code is our DFT code, but for the channel's lattice and spin–orbit shift and the glass's ε∞, which are VASP's.", "check_against_measurements": {"summary": "This method failed its check, against internal photoemission from one group on 12 channels and photoemission from seven groups on silicon. Between channels, a change in the insulator's conduction edge over the channel's valence edge was 0.68 eV off (root mean square), where 0.5 was allowed and predicting no change gives 0.70. A change of insulator was 0.69 eV off for electrons, against 0.64, and 0.87 for holes, against 0.92. Without silica, both were about twice as far off as predicting no change. Against internal photoemission, the conduction edges of insulators other than silica lay 0.5 eV too low on silicon, on average, and 0.5 eV too high on germanium. Barriers for holes were 0.7 eV too high on average, and Al₂O₃'s and HfO₂'s on silicon 0.9 to 2.3 eV too high. Nine of the alloy channels weren't compared, SiGe among them. The channel's gap, which the barrier for electrons subtracts, is unchecked, as are the density, the permittivity and the bonds.", "properties": {}}, "caveats": ["The potential feels no long-range field, and it sets where the ions near the interface end up, and so the interface's dipole. Melting eight pairs again in r²SCAN moved their mean barriers by up to 0.7 eV, and the standard errors leave that out.", "A stack has a gap if r²SCAN gives it over 0.3 eV at its one k-point. The others are averaged in, and the mean is unsound if they are the majority.", "By our own rule, a cell is partly crystallised if its cations' strongest Bragg peak is over half a perfect crystal's. Glassy ones have 0.15 to 0.4 of it, and some lie between.", "The hybrid's gaps of these glasses can miss those of real films by about 2 eV either way. Silica's is 9.9 eV against a measured 8.9 (Afanas'ev and Stesmans, 2000)."], "against_photoemission": "This very pair wasn't compared. In the check's MgO on Si, the insulator's conduction edge over the channel's valence edge is 0.80 eV below one group's measured value, and the barrier for holes is 0.31 eV above what follows from that group's gap of the insulator. Nitrogen moves the valence edge, and this design may miss by another amount.", "this_stack": {"electron_barrier_ev": null, "hole_barrier_ev": null, "r2scan_gap_at_one_k_point_ev": 0.032}, "mean_of_all_stacks": {"electron_barrier_ev": null, "hole_barrier_ev": null, "percent_with_a_gap": 40.0}, "partly_crystallised": false, "strongest_bragg_peak_of_the_cations": 0.233, "mean_atom_of_the_channel_faces": {"bonds_to_insulator_anions": 1.938, "bonds_to_insulator_cations": 0.25, "bonds_along_the_face": 0.0, "share_with_under_four_bonds": 0.062}, "largest_force_left_ev_angstrom": 0.111, "quench_ps": 14.7, "structure_from_learned_potential": {"lattice_angstrom": [[10.88, 0.0, 0.0], [0.0, 10.88, 0.0], [0.0, 0.0, 32.348]], "sites_fractional": [["Si", 0.0285, 0.0219, 0.4271], ["Si", 0.2312, 0.2227, 0.4205], ["Si", 0.0148, 0.5089, 0.4117], ["Si", 0.2112, 0.7201, 0.422], ["Si", 0.5015, 0.0016, 0.4146], ["Si", 0.8057, 0.3052, 0.425], ["Si", 0.52, 0.534, 0.4329], ["Si", 0.7161, 0.7288, 0.4195], ["Si", 0.129, 0.3649, 0.3749], ["Si", 0.3773, 0.1318, 0.3764], ["Si", 0.1144, 0.8713, 0.3805], ["Si", 0.3766, 0.6267, 0.3833], ["Si", 0.6309, 0.3889, 0.3864], ["Si", 0.8866, 0.1362, 0.3836], ["Si", 0.6198, 0.8683, 0.3744], ["Si", 0.8702, 0.6305, 0.3773], ["Si", 0.9991, 0.2468, 0.3347], ["Si", 0.2476, 0.9964, 0.3378], ["Si", 0.9965, 0.7518, 0.3356], ["Si", 0.2564, 0.5004, 0.3377], ["Si", 0.5106, 0.259, 0.3385], ["Si", 0.7552, 0.0056, 0.3391], ["Si", 0.4914, 0.7458, 0.3353], ["Si", 0.7479, 0.5004, 0.3372], ["Si", 0.125, 0.125, 0.2943], ["Si", 0.375, 0.375, 0.2943], ["Si", 0.125, 0.625, 0.2943], ["Si", 0.375, 0.875, 0.2943], ["Si", 0.625, 0.125, 0.2943], ["Si", 0.875, 0.375, 0.2943], ["Si", 0.625, 0.625, 0.2943], ["Si", 0.875, 0.875, 0.2943], ["Si", 0.0, 0.0, 0.2522], ["Si", 0.25, 0.25, 0.2522], ["Si", 0.0, 0.5, 0.2522], ["Si", 0.25, 0.75, 0.2522], ["Si", 0.5, 0.0, 0.2522], ["Si", 0.75, 0.25, 0.2522], ["Si", 0.5, 0.5, 0.2522], ["Si", 0.75, 0.75, 0.2522], ["Si", 0.125, 0.375, 0.2102], ["Si", 0.375, 0.125, 0.2102], ["Si", 0.125, 0.875, 0.2102], ["Si", 0.375, 0.625, 0.2102], ["Si", 0.625, 0.375, 0.2102], ["Si", 0.875, 0.125, 0.2102], ["Si", 0.625, 0.875, 0.2102], ["Si", 0.875, 0.625, 0.2102], ["Si", 0.0, 0.25, 0.1682], ["Si", 0.25, 0.0, 0.1682], ["Si", 0.0, 0.75, 0.1682], ["Si", 0.25, 0.5, 0.1682], ["Si", 0.5, 0.25, 0.1682], ["Si", 0.75, 0.0, 0.1682], ["Si", 0.5, 0.75, 0.1682], ["Si", 0.75, 0.5, 0.1682], ["Si", 0.125, 0.125, 0.1261], ["Si", 0.375, 0.375, 0.1261], ["Si", 0.125, 0.625, 0.1261], ["Si", 0.375, 0.875, 0.1261], ["Si", 0.625, 0.125, 0.1261], ["Si", 0.875, 0.375, 0.1261], ["Si", 0.625, 0.625, 0.1261], ["Si", 0.875, 0.875, 0.1261], ["Si", 0.998, 0.0034, 0.0823], ["Si", 0.2493, 0.2515, 0.0847], ["Si", 0.9971, 0.5039, 0.0822], ["Si", 0.2462, 0.7537, 0.0825], ["Si", 0.5026, 0.9958, 0.0835], ["Si", 0.7527, 0.2479, 0.0828], ["Si", 0.5005, 0.4995, 0.0846], ["Si", 0.7499, 0.748, 0.0845], ["Si", 0.1183, 0.3704, 0.0418], ["Si", 0.3823, 0.1301, 0.0439], ["Si", 0.1233, 0.8805, 0.0388], ["Si", 0.3744, 0.6251, 0.043], ["Si", 0.6279, 0.3754, 0.0426], ["Si", 0.8721, 0.1256, 0.0374], ["Si", 0.6164, 0.8573, 0.0414], ["Si", 0.8777, 0.6372, 0.0393], ["Si", 0.018, 0.236, 0.9935], ["Si", 0.2423, 0.0289, 0.0017], ["Si", 0.9812, 0.7816, 0.9922], ["Si", 0.2683, 0.4779, 0.0049], ["Si", 0.4885, 0.2687, 0.9991], ["Si", 0.751, 0.9737, 0.0021], ["Si", 0.5025, 0.717, 0.9923], ["Si", 0.7312, 0.5223, 0.0023], ["Mg", 0.6143, 0.5726, 0.6231], ["N", 0.5506, 0.2501, 0.5453], ["Mg", 0.3079, 0.5917, 0.7827], ["Mg", 0.7726, 0.8254, 0.6553], ["Mg", 0.8844, 0.2959, 0.7584], ["Mg", 0.6361, 0.1828, 0.7537], ["N", 0.4597, 0.9077, 0.583], ["Mg", 0.1117, 0.3425, 0.8234], ["Ge", 0.1317, 0.0818, 0.8432], ["Mg", 0.7595, 0.8686, 0.923], ["O", 0.965, 0.6333, 0.6142], ["O", 0.593, 0.7853, 0.8435], ["N", 0.5181, 0.2435, 0.9481], ["O", 0.7392, 0.4541, 0.8734], ["Mg", 0.2361, 0.6988, 0.9423], ["Ge", 0.6182, 0.4313, 0.7675], ["Mg", 0.5476, 0.6782, 0.7001], ["Mg", 0.3981, 0.413, 0.9317], ["Mg", 0.4149, 0.9652, 0.7279], ["O", 0.9456, 0.0544, 0.5596], ["N", 0.4375, 0.9679, 0.7951], ["Mg", 0.9953, 0.9892, 0.6181], ["Mg", 0.8431, 0.3519, 0.9185], ["Mg", 0.254, 0.4706, 0.4715], ["Mg", 0.2844, 0.8781, 0.8265], ["Mg", 0.4715, 0.863, 0.6425], ["Mg", 0.4247, 0.7036, 0.8807], ["Mg", 0.6675, 0.2966, 0.8501], ["Mg", 0.4824, 0.4282, 0.5355], ["O", 0.2599, 0.5241, 0.7286], ["Mg", 0.6335, 0.9938, 0.8427], ["Mg", 0.9346, 0.6396, 0.9055], ["O", 0.4904, 0.5299, 0.8908], ["N", 0.7522, 0.2023, 0.8973], ["O", 0.7841, 0.6229, 0.8104], ["Ge", 0.6578, 0.2485, 0.5878], ["O", 0.0101, 0.2595, 0.5185], ["Ge", 0.1439, 0.6061, 0.8503], ["O", 0.8594, 0.8775, 0.9802], ["O", 0.2144, 0.1999, 0.802], ["N", 0.0071, 0.1606, 0.6461], ["O", 0.4816, 0.2583, 0.8462], ["O", 0.0025, 0.4765, 0.69], ["O", 0.8119, 0.2957, 0.5867], ["Mg", 0.3019, 0.9653, 0.4754], ["Mg", 0.3797, 0.1343, 0.8159], ["N", 0.554, 0.587, 0.5628], ["Mg", 0.9071, 0.1098, 0.696], ["Mg", 0.6975, 0.9399, 0.7419], ["O", 0.7615, 0.2452, 0.4682], ["Mg", 0.5846, 0.7731, 0.5725], ["Mg", 0.3778, 0.3988, 0.7085], ["Mg", 0.2817, 0.8994, 0.5731], ["O", 0.3827, 0.7271, 0.8111], ["Mg", 0.8989, 0.0974, 0.885], ["O", 0.0023, 0.1874, 0.8424], ["Mg", 0.3706, 0.6093, 0.5837], ["Mg", 0.1699, 0.4682, 0.5718], ["O", 0.1359, 0.5081, 0.5152], ["N", 0.601, 0.7824, 0.7493], ["O", 0.2696, 0.2971, 0.9104], ["Mg", 0.2049, 0.8929, 0.6811], ["N", 0.0036, 0.2811, 0.9445], ["Mg", 0.6438, 0.9039, 0.4908], ["O", 0.0382, 0.3894, 0.602], ["O", 0.8668, 0.8681, 0.6084], ["Mg", 0.0816, 0.5225, 0.7468], ["Mg", 0.4161, 0.4235, 0.8439], ["O", 0.3828, 0.3813, 0.9931], ["O", 0.7844, 0.4717, 0.9588], ["O", 0.7737, 0.244, 0.6972], ["Mg", 0.9706, 0.4344, 0.5042], ["O", 0.7604, 0.6997, 0.9037], ["N", 0.1183, 0.9574, 0.807], ["Mg", 0.5315, 0.0599, 0.5637], ["O", 0.7073, 0.0524, 0.5188], ["O", 0.2628, 0.2948, 0.4638], ["O", 0.672, 0.5331, 0.7293], ["N", 0.7325, 0.7987, 0.534], ["N", 0.6586, 0.9983, 0.9601], ["Mg", 0.4111, 0.3779, 0.6264], ["Mg", 0.1264, 0.7199, 0.6086], ["O", 0.6158, 0.752, 0.6417], ["Mg", 0.3176, 0.6261, 0.6785], ["Mg", 0.6424, 0.4066, 0.6829], ["O", 0.9176, 0.4119, 0.4408], ["O", 0.2214, 0.0206, 0.5266], ["Mg", 0.1648, 0.1445, 0.9279], ["O", 0.994, 0.4141, 0.7837], ["Mg", 0.8716, 0.1386, 0.5066], ["Mg", 0.8817, 0.7276, 0.5677], ["O", 0.8536, 0.5446, 0.5333], ["O", 0.2435, 0.0498, 0.7097], ["O", 0.2396, 0.5193, 0.9565], ["O", 0.0105, 0.7861, 0.5272], ["Mg", 0.466, 0.9431, 0.9422], ["O", 0.2211, 0.579, 0.6293], ["Mg", 0.8012, 0.7765, 0.8443], ["O", 0.4404, 0.4801, 0.4721], ["N", 0.4768, 0.5194, 0.6661], ["Mg", 0.6364, 0.5878, 0.8408], ["O", 0.5791, 0.2904, 0.6352], ["N", 0.8779, 0.849, 0.7692], ["N", 0.8614, 0.7093, 0.6978], ["N", 0.4308, 0.7603, 0.9482], ["O", 0.8134, 0.9594, 0.6934], ["Mg", 0.8745, 0.4773, 0.8275], ["N", 0.0475, 0.7375, 0.9484], ["O", 0.1301, 0.1275, 0.99], ["N", 0.4956, 0.0087, 0.4657], ["N", 0.1624, 0.0942, 0.4411], ["O", 0.5266, 0.3278, 0.7348], ["Ge", 0.6364, 0.1354, 0.9276], ["N", 0.1256, 0.5935, 0.437], ["O", 0.0647, 0.0243, 0.8962], ["O", 0.127, 0.6498, 0.794], ["O", 0.7662, 0.8435, 0.4468], ["Mg", 0.6646, 0.5552, 0.9206], ["O", 0.5694, 0.0538, 0.7112], ["Mg", 0.4021, 0.1775, 0.8964], ["Mg", 0.1515, 0.6897, 0.5103], ["Mg", 0.6488, 0.1342, 0.6656], ["O", 0.2528, 0.4801, 0.8298], ["O", 0.1538, 0.8973, 0.621], ["N", 0.3676, 0.8045, 0.6898], ["Mg", 0.1431, 0.0856, 0.7591], ["Mg", 0.1642, 0.1847, 0.5008], ["O", 0.2438, 0.722, 0.5609], ["Mg", 0.1815, 0.1675, 0.6688], ["Ge", 0.8956, 0.584, 0.6644], ["Mg", 0.6092, 0.175, 0.4911], ["Mg", 0.8955, 0.0272, 0.7929], ["O", 0.6146, 0.611, 0.9822], ["N", 0.0325, 0.4964, 0.8737], ["Mg", 0.764, 0.6834, 0.7546], ["Mg", 0.1382, 0.4332, 0.6526], ["N", 0.7261, 0.3295, 0.7906], ["O", 0.2485, 0.7913, 0.4654], ["O", 0.7128, 0.0565, 0.79], ["Mg", 0.7801, 0.9704, 0.5685], ["Mg", 0.0567, 0.9564, 0.5274], ["Mg", 0.8761, 0.8284, 0.4915], ["Mg", 0.0272, 0.7975, 0.8024], ["N", 0.778, 0.4854, 0.6435], ["Mg", 0.8871, 0.3201, 0.6528], ["O", 0.2832, 0.0679, 0.8664], ["Mg", 0.6899, 0.6165, 0.5174], ["Mg", 0.0819, 0.8456, 0.8953], ["O", 0.5136, 0.5089, 0.8009], ["O", 0.9638, 0.9909, 0.4729], ["O", 0.3033, 0.0177, 0.9557], ["O", 0.6718, 0.0871, 0.6053], ["Mg", 0.9852, 0.2239, 0.5817], ["Ge", 0.9487, 0.8467, 0.7178], ["Mg", 0.1257, 0.4062, 0.9205], ["N", 0.2328, 0.7283, 0.8782], ["N", 0.6338, 0.6295, 0.4495], ["Mg", 0.8747, 0.4731, 0.5876], ["O", 0.2766, 0.3175, 0.6643], ["O", 0.9786, 0.7505, 0.8581], ["O", 0.9707, 0.1385, 0.7505], ["Ge", 0.5119, 0.8155, 0.7936], ["O", 0.7979, 0.9482, 0.8689], ["O", 0.5306, 0.0426, 0.8937], ["O", 0.3406, 0.4279, 0.5724]]}, "structure_after_r2scan": {"lattice_angstrom": [[10.88, 0.0, 0.0], [0.0, 10.88, 0.0], [0.0, 0.0, 32.348]], "sites_fractional": [["Si", 0.029, 0.0215, 0.428], ["Si", 0.2333, 0.2216, 0.421], ["Si", 0.0144, 0.5065, 0.4116], ["Si", 0.2101, 0.7184, 0.4227], ["Si", 0.5024, 0.9998, 0.4151], ["Si", 0.806, 0.3048, 0.4258], ["Si", 0.5214, 0.5332, 0.4335], ["Si", 0.7175, 0.7293, 0.4196], ["Si", 0.1306, 0.3634, 0.3753], ["Si", 0.3786, 0.1314, 0.3766], ["Si", 0.1146, 0.8718, 0.3807], ["Si", 0.376, 0.6257, 0.3833], ["Si", 0.6317, 0.3881, 0.3861], ["Si", 0.8866, 0.1352, 0.3839], ["Si", 0.6213, 0.8674, 0.3743], ["Si", 0.8711, 0.6309, 0.3777], ["Si", 0.9995, 0.247, 0.3352], ["Si", 0.248, 0.9965, 0.338], ["Si", 0.9974, 0.7515, 0.336], ["Si", 0.2561, 0.4999, 0.3379], ["Si", 0.5111, 0.2586, 0.3385], ["Si", 0.7549, 0.0057, 0.3392], ["Si", 0.4912, 0.7451, 0.3357], ["Si", 0.7486, 0.5011, 0.3374], ["Si", 0.125, 0.125, 0.2943], ["Si", 0.375, 0.375, 0.2943], ["Si", 0.125, 0.625, 0.2943], ["Si", 0.375, 0.875, 0.2943], ["Si", 0.625, 0.125, 0.2943], ["Si", 0.875, 0.375, 0.2943], ["Si", 0.625, 0.625, 0.2943], ["Si", 0.875, 0.875, 0.2943], ["Si", 0.0, 0.0, 0.2522], ["Si", 0.25, 0.25, 0.2522], ["Si", 0.0, 0.5, 0.2522], ["Si", 0.25, 0.75, 0.2522], ["Si", 0.5, 0.0, 0.2522], ["Si", 0.75, 0.25, 0.2522], ["Si", 0.5, 0.5, 0.2522], ["Si", 0.75, 0.75, 0.2522], ["Si", 0.125, 0.375, 0.2102], ["Si", 0.375, 0.125, 0.2102], ["Si", 0.125, 0.875, 0.2102], ["Si", 0.375, 0.625, 0.2102], ["Si", 0.625, 0.375, 0.2102], ["Si", 0.875, 0.125, 0.2102], ["Si", 0.625, 0.875, 0.2102], ["Si", 0.875, 0.625, 0.2102], ["Si", 0.0, 0.25, 0.1682], ["Si", 0.25, 0.0, 0.1682], ["Si", 0.0, 0.75, 0.1682], ["Si", 0.25, 0.5, 0.1682], ["Si", 0.5, 0.25, 0.1682], ["Si", 0.75, 0.0, 0.1682], ["Si", 0.5, 0.75, 0.1682], ["Si", 0.75, 0.5, 0.1682], ["Si", 0.125, 0.125, 0.1261], ["Si", 0.375, 0.375, 0.1261], ["Si", 0.125, 0.625, 0.1261], ["Si", 0.375, 0.875, 0.1261], ["Si", 0.625, 0.125, 0.1261], ["Si", 0.875, 0.375, 0.1261], ["Si", 0.625, 0.625, 0.1261], ["Si", 0.875, 0.875, 0.1261], ["Si", 0.9991, 0.0023, 0.0826], ["Si", 0.2495, 0.2512, 0.0848], ["Si", 0.998, 0.5023, 0.0823], ["Si", 0.2467, 0.7531, 0.0832], ["Si", 0.5033, 0.9948, 0.0837], ["Si", 0.754, 0.2465, 0.0833], ["Si", 0.5008, 0.4985, 0.085], ["Si", 0.7503, 0.7467, 0.0847], ["Si", 0.1171, 0.3677, 0.0414], ["Si", 0.3824, 0.1291, 0.0444], ["Si", 0.1235, 0.8775, 0.0393], ["Si", 0.3736, 0.6245, 0.0436], ["Si", 0.6285, 0.3733, 0.0434], ["Si", 0.8733, 0.1242, 0.0376], ["Si", 0.6153, 0.855, 0.0417], ["Si", 0.878, 0.6346, 0.0393], ["Si", 0.019, 0.2317, 0.9931], ["Si", 0.2417, 0.0266, 0.0031], ["Si", 0.9819, 0.7783, 0.9932], ["Si", 0.2682, 0.4764, 0.0056], ["Si", 0.4884, 0.2683, 0.0002], ["Si", 0.7527, 0.9707, 0.0037], ["Si", 0.5026, 0.7132, 0.993], ["Si", 0.7307, 0.5193, 0.0029], ["Mg", 0.6163, 0.5709, 0.6235], ["N", 0.5516, 0.2489, 0.5472], ["Mg", 0.3124, 0.5852, 0.7832], ["Mg", 0.7745, 0.8255, 0.6558], ["Mg", 0.8822, 0.295, 0.7566], ["Mg", 0.6289, 0.179, 0.7583], ["N", 0.4614, 0.906, 0.5843], ["Mg", 0.1087, 0.3371, 0.8231], ["Ge", 0.1304, 0.076, 0.8443], ["Mg", 0.7629, 0.8632, 0.9255], ["O", 0.9676, 0.633, 0.6143], ["O", 0.5977, 0.7904, 0.8436], ["N", 0.52, 0.2419, 0.9496], ["O", 0.7389, 0.4512, 0.8737], ["Mg", 0.235, 0.6965, 0.9427], ["Ge", 0.6195, 0.4283, 0.7678], ["Mg", 0.5539, 0.6726, 0.7008], ["Mg", 0.3971, 0.415, 0.9327], ["Mg", 0.4159, 0.9654, 0.7284], ["O", 0.9483, 0.0537, 0.5602], ["N", 0.427, 0.9622, 0.7946], ["Mg", 0.9991, 0.9881, 0.6184], ["Mg", 0.8424, 0.3478, 0.9187], ["Mg", 0.257, 0.469, 0.4718], ["Mg", 0.2784, 0.8611, 0.824], ["Mg", 0.476, 0.8607, 0.6438], ["Mg", 0.4224, 0.6995, 0.8815], ["Mg", 0.6683, 0.2927, 0.8506], ["Mg", 0.4852, 0.4268, 0.5365], ["O", 0.2618, 0.521, 0.7288], ["Mg", 0.6405, 0.9899, 0.847], ["Mg", 0.9346, 0.6331, 0.9059], ["O", 0.4904, 0.5269, 0.8909], ["N", 0.7509, 0.1981, 0.8976], ["O", 0.7823, 0.621, 0.811], ["Ge", 0.6615, 0.247, 0.589], ["O", 0.0121, 0.259, 0.5185], ["Ge", 0.1438, 0.5992, 0.8501], ["O", 0.8613, 0.8755, 0.9821], ["O", 0.2117, 0.1936, 0.8029], ["N", 0.0121, 0.159, 0.6462], ["O", 0.4827, 0.2531, 0.8461], ["O", 0.0061, 0.4772, 0.6899], ["O", 0.8153, 0.2937, 0.5868], ["Mg", 0.3036, 0.9625, 0.4759], ["Mg", 0.3753, 0.1269, 0.8183], ["N", 0.5551, 0.5862, 0.5634], ["Mg", 0.9114, 0.1096, 0.696], ["Mg", 0.7005, 0.9417, 0.7437], ["O", 0.7616, 0.2474, 0.4693], ["Mg", 0.5872, 0.772, 0.5733], ["Mg", 0.3819, 0.3978, 0.7085], ["Mg", 0.2837, 0.8981, 0.5738], ["O", 0.39, 0.7187, 0.8122], ["Mg", 0.901, 0.0947, 0.8883], ["O", 0.9963, 0.1766, 0.8418], ["Mg", 0.3715, 0.6076, 0.5845], ["Mg", 0.1712, 0.4645, 0.5717], ["O", 0.1378, 0.5065, 0.5152], ["N", 0.6022, 0.784, 0.7496], ["O", 0.2731, 0.2969, 0.912], ["Mg", 0.2095, 0.892, 0.6812], ["N", 0.0023, 0.2754, 0.944], ["Mg", 0.6451, 0.9039, 0.4919], ["O", 0.0398, 0.3884, 0.6028], ["O", 0.8697, 0.8679, 0.6093], ["Mg", 0.0835, 0.5208, 0.7469], ["Mg", 0.4152, 0.4178, 0.8441], ["O", 0.3857, 0.3829, 0.9943], ["O", 0.7832, 0.4668, 0.9596], ["O", 0.7819, 0.2468, 0.6968], ["Mg", 0.9717, 0.433, 0.5045], ["O", 0.7599, 0.6956, 0.9054], ["N", 0.1174, 0.951, 0.8083], ["Mg", 0.5319, 0.0603, 0.5663], ["O", 0.71, 0.0524, 0.5192], ["O", 0.2657, 0.2934, 0.4642], ["O", 0.6742, 0.5318, 0.73], ["N", 0.7349, 0.7984, 0.5348], ["N", 0.6609, 0.9957, 0.9617], ["Mg", 0.4154, 0.3757, 0.6268], ["Mg", 0.129, 0.7179, 0.609], ["O", 0.6193, 0.7501, 0.642], ["Mg", 0.3215, 0.6247, 0.6792], ["Mg", 0.6479, 0.4051, 0.6833], ["O", 0.9174, 0.411, 0.4405], ["O", 0.2235, 0.0197, 0.527], ["Mg", 0.174, 0.1345, 0.9272], ["O", 0.9933, 0.4115, 0.783], ["Mg", 0.8724, 0.1387, 0.5077], ["Mg", 0.8835, 0.7282, 0.5686], ["O", 0.8554, 0.5428, 0.5333], ["O", 0.2434, 0.0478, 0.7102], ["O", 0.2385, 0.5171, 0.9572], ["O", 0.012, 0.7853, 0.5277], ["Mg", 0.4676, 0.9383, 0.9437], ["O", 0.2247, 0.5788, 0.6297], ["Mg", 0.799, 0.7727, 0.8466], ["O", 0.4429, 0.4795, 0.4727], ["N", 0.4799, 0.5178, 0.6666], ["Mg", 0.6339, 0.5838, 0.841], ["O", 0.5827, 0.2886, 0.6364], ["N", 0.8755, 0.8519, 0.7705], ["N", 0.862, 0.7082, 0.6982], ["N", 0.4309, 0.7548, 0.9488], ["O", 0.8163, 0.9588, 0.6943], ["Mg", 0.8732, 0.4738, 0.8272], ["N", 0.0459, 0.7342, 0.9489], ["O", 0.131, 0.1241, 0.9898], ["N", 0.4957, 0.0057, 0.4661], ["N", 0.162, 0.0946, 0.4411], ["O", 0.5284, 0.3251, 0.7352], ["Ge", 0.6373, 0.1326, 0.9292], ["N", 0.124, 0.5925, 0.4366], ["O", 0.0648, 0.0184, 0.8974], ["O", 0.129, 0.6482, 0.7941], ["O", 0.7665, 0.8424, 0.4477], ["Mg", 0.6644, 0.5504, 0.921], ["O", 0.573, 0.0555, 0.7137], ["Mg", 0.4065, 0.1784, 0.8975], ["Mg", 0.1527, 0.6886, 0.5113], ["Mg", 0.6533, 0.136, 0.6679], ["O", 0.2525, 0.4743, 0.8294], ["O", 0.1568, 0.8951, 0.6217], ["N", 0.3712, 0.8035, 0.6909], ["Mg", 0.142, 0.0802, 0.76], ["Mg", 0.166, 0.1838, 0.5013], ["O", 0.2464, 0.7211, 0.5612], ["Mg", 0.1855, 0.1661, 0.6691], ["Ge", 0.8986, 0.5839, 0.6643], ["Mg", 0.61, 0.1755, 0.4928], ["Mg", 0.8964, 0.0332, 0.7963], ["O", 0.6135, 0.6064, 0.9831], ["N", 0.0325, 0.4894, 0.8733], ["Mg", 0.7651, 0.6807, 0.7553], ["Mg", 0.143, 0.4331, 0.6532], ["N", 0.727, 0.326, 0.791], ["O", 0.2483, 0.7893, 0.4658], ["O", 0.7108, 0.0532, 0.7934], ["Mg", 0.7822, 0.9704, 0.5694], ["Mg", 0.0584, 0.9554, 0.528], ["Mg", 0.8775, 0.8268, 0.492], ["Mg", 0.023, 0.7924, 0.8032], ["N", 0.7808, 0.4856, 0.6435], ["Mg", 0.8948, 0.3217, 0.6529], ["O", 0.2789, 0.0751, 0.8701], ["Mg", 0.6921, 0.6159, 0.5183], ["Mg", 0.0797, 0.8401, 0.895], ["O", 0.5132, 0.5032, 0.8011], ["O", 0.9653, 0.9893, 0.4734], ["O", 0.3047, 0.0102, 0.9576], ["O", 0.6751, 0.086, 0.6067], ["Mg", 0.9885, 0.222, 0.5824], ["Ge", 0.9446, 0.8476, 0.7187], ["Mg", 0.1251, 0.4005, 0.9209], ["N", 0.2313, 0.7225, 0.8781], ["N", 0.6351, 0.6286, 0.4489], ["Mg", 0.8763, 0.4718, 0.5877], ["O", 0.2802, 0.3155, 0.6644], ["O", 0.976, 0.7436, 0.8585], ["O", 0.9703, 0.136, 0.7511], ["Ge", 0.5127, 0.8168, 0.7946], ["O", 0.8023, 0.9435, 0.8724], ["O", 0.5302, 0.0397, 0.8957], ["O", 0.3419, 0.4253, 0.5729]]}, "definitions": "The barrier for holes is the channel's valence edge less the insulator's, and that for electrons is the insulator's conduction edge less the channel's. By our own rule, the glass's valence edge passes over one filled level for every 20 anions, which in oxides usually puts it 0.2 to 0.7 eV under the highest, and with nitrogen can put it further. Its conduction edge passes over up to as many empty levels that are spread over fewer than ten atoms.", "notes_on_the_results": {"why_null": "Most of this design's stacks have no gap, so charge can cross their interfaces and pin the line-up. The mean barriers are left null, as are those of each stack with no gap."}, "run_times": ["r²SCAN and HSE06 on the channel's crystal in our DFT code (8 atoms): 26 s on 16 vCPUs (Intel Xeon).", "melt, quench and vibrations of the glass with PET-MAD, 6 runs (135 atoms): 2,316 to 2,453 s each on 4 vCPUs (AMD EPYC).", "r²SCAN relaxation of the glass in our DFT code, 6 runs (135 atoms): 157 to 928 s each on 16 vCPUs (Intel Xeon).", "levels of the glass in our DFT code, once with HSE06 and twice with dielectric-dependent PBE0, 6 runs (135 atoms): 361 to 932 s each on 16 vCPUs (AMD EPYC, Intel Xeon).", "melt and quench of the insulator on the channel with PET-MAD, 10 runs (253 atoms): 505 to 1,545 s each on 16 vCPUs (AMD EPYC, Intel Xeon).", "r²SCAN relaxation of the stack in our DFT code, 10 runs (253 atoms): 168 to 289 s each on 16 vCPUs (AMD EPYC, Intel Xeon)."]}